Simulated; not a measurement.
{"formula": "LaY12In3", "space_group": "P4/mmm", "property": "magnetic ground state among collinear orders", "method": {"name": "r²SCAN", "program": "dft", "known_error": "On metals with no moment on V to Ni or in an f shell in our tests, it told rightly whether a magnet has a net moment or is an antiferromagnet in 4 of 7, gave moments to 7 of 18 that have no magnetic order, and made weak magnets' moments several times too large. Its competing phases and elements may have used any of our builds. Put on one zero, their energies agreed within 0.13 meV per atom in nine of ten, but about one magnetic run in fifty ended in another state."}, "notes": ["The moments are spins alone, and a site's is that within a sphere whose radius is about 0.4 of its atom's shortest bond.", "A label such as Y2 counts that element's sites, in the structure's order.", "r²SCAN can give a metal moments that are too large, or that the real one lacks, and can choose the wrong order."], "caution": "Some of these results are doubtful; see the notes after them.", "structure": {"cell": {"a": 4.961, "c": 19.754}, "sites": [["La", "1a", 0, 0, 0], ["Y", "1c", 0.5, 0.5, 0], ["Y", "1d", 0.5, 0.5, 0.5], ["Y", "2h", 0.5, 0.5, 0.2583], ["Y", "4i", 0, 0.5, 0.1338], ["Y", "4i", 0, 0.5, 0.3787], ["In", "1b", 0, 0, 0.5], ["In", "2g", 0, 0, 0.2561]], "relaxed_in": "r²SCAN", "starting_structure": "a calculated one from the Alexandria database"}, "values": {"magnetic_order": "antiferromagnetic", "kind_of_order_is_decided_in_this_method": false, "net_moment_μB_per_formula_unit": 0.0, "site_moments_μB": {"Y2": [0.44, -0.44], "Y3": [0.44, -0.44], "Y4": [0.49, -0.49], "Y5": [0.39, -0.39], "In1": [0.08, -0.08], "In2": [0.06, -0.06]}, "list_of_orders": [{"order": "the ground state's order (spins opposed in none of the Y2–Y3 pairs at 4.85 Å and all of the Y4–Y4 pairs at 5.53 Å)", "energy_meV_per_magnetic_atom": -1.1}, {"order": "spins opposed in all of the Y1–Y4 pairs at 3.69 Å, none of the Y2–Y3 pairs at 4.85 Å and none of the Y4–Y4 pairs at 5.53 Å", "energy_meV_per_magnetic_atom": -1.0}, {"order": "parallel spins", "energy_meV_per_magnetic_atom": 0}]}, "ground_state": {"method": "r²SCAN", "program": "dft", "energy_above_hull_meV_per_atom": 62}, "notes_on_the_results": {"notes": ["By their coarse meshes of k-points, the list's energies can be several meV off.", "The magnetic order is undecided, since the lowest states are too close to rank with confidence. One of them has a net moment of 4.6 μB per formula unit, and the values are for another. Spins are parallel out to 4.96 Å, and opposed in all of the Y4–Y4 pairs at 5.29 Å and in none of the Y5–Y5 pairs at 5.94 Å.", "This is the lowest state found from 81 collinear starts. The list's distances and energies, per magnetic atom, are from rougher runs with fewer k-points, on the structure relaxed from parallel spins. With the two compared states relaxed and with the full k-points, this state lies 5.8 meV per magnetic atom below parallel spins. The list leaves out further states, from +1.6 up. The atoms that count as magnetic here are 11/12 of the Y."]}}